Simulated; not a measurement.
{"formula": "CuCd2GaS4", "space_group": "Cm", "property": "infrared spectrum", "method": {"name": "r²SCAN, from the harmonic vibrations at Γ and the Born charges", "program": "dft", "known_error": "In our tests of r²SCAN on 200 measured infrared and Raman lines of 41 crystals, half of the frequencies were within 1.6% and nine in ten within 7%, soft ones worst, but no intensity was compared with a measurement."}, "notes": ["By symmetry, the optical modes are 14A′ + 7A″, seen in both Raman and infrared spectra.", "Only a few kinds of bond are examined in naming a mode's motion, so it may also stretch others.", "The lines are at their harmonic, transverse frequencies. Stability away from Γ wasn't calculated. Intensities are areas, averaged over directions and for a mole of the formula as it's written. A relative one has the largest as 100. Brackets give the direction of the field that is absorbed. Only the main shares of the kinetic energy are given.", "The remaining notes are on the crystal's structure and ground state.", "r²SCAN puts Cu's and Ag's filled d levels too high, so such a compound's gap is typically 0.6 to 1.1 eV too narrow, and can close."], "caution": "Some of these results are doubtful; see the notes after them.", "structure": {"cell": {"a": 14.671, "b": 3.923, "c": 6.804, "beta": 116.66}, "sites": [["Cu", "2a", 0, 0, 0], ["Cd", "2a", 0.2404, 0, 0.8885], ["Cd", "2a", 0.744, 0, 0.4193], ["Ga", "2a", 0.4957, 0, 0.4688], ["S", "2a", 0.045, 0, 0.6993], ["S", "2a", 0.3212, 0, 0.3088], ["S", "2a", 0.5526, 0, 0.2066], ["S", "2a", 0.8247, 0, 0.8229]], "relaxed_in": "r²SCAN", "starting_structure": "a calculated one from the Alexandria database"}, "values": {"infrared_active_lines": 21, "strongest_line_cm-1": null}, "ground_state": {"method": "r²SCAN", "program": "dft", "energy_above_hull_meV_per_atom": 74, "magnetic_order": "none"}, "notes_on_the_results": {"notes": ["In r²SCAN the least direct gap is only 0.28 eV, under our limit of 0.3 eV, below which the response to a field may not be converged. So the spectrum's numbers are only as calculated, and none but the number of lines counts as a value.", "The second strongest line, at 240 cm⁻¹, is 97% as strong as the strongest, so a small error could make them change places.", "The Born charges, as means over directions and each element's atoms, are 0.93 for Cu, 2.10 for Cd, 2.63 for Ga and −1.94 for S. A line's dipole needn't follow from the mean Born charges, since their principal values run from −2.99 to −1.14 for S.", "The highest longitudinal wave lies at 354 cm⁻¹."]}, "run_times": {"this_property": ["r²SCAN DFPT Γ-point phonons, permittivity and Born charges with their ground state (8 atoms, 240 k-points, further k-points of its own for the field's response): 1.9 min on 16 vCPUs (AMD EPYC)."]}}